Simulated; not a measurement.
{"formula": "Ca3Zn2Bi4", "space_group": "C2/m", "property": "electric field gradients and quadrupole couplings", "method": {"name": "r²SCAN+rVV10", "program": "dft", "known_error": "In our tests on 74 crystals, 83 quadrupole couplings of various elements lay typically 10% from the measured ones, and within 25% four times in five, though small ones can be far off."}, "notes": ["The gradients are for atoms at rest. Vzz is the tensor's principal value of largest size. A coupling is the size of eQVzz/h, for the isotope's tabulated quadrupole moment Q (Stone, IAEA, INDC(NDS)-0833, 2021, and for Bi arXiv:2503.19488). A site's number counts its element's sites in the structure's order. The gradients are calculated with harder PAW data than usual, which can change the gradients at elements other than Bi by about a tenth.", "Spin–orbit coupling is left out, which can move the gradients at and beside Bi. In our tests it moved some heavy elements' by next to nothing, and Bi's in Bi₂Se₃ by over half."], "caution": "Some of these results are doubtful; see the notes after them.", "values": {"sites": {"Ca1": {"Vzz_1e21_V_per_m2": -0.74, "asymmetry": 0.77, "isotope": "43Ca", "quadrupole_coupling_size_MHz": 0.735, "highest_NQR_line_MHz": 0.148}, "Ca2": {"Vzz_1e21_V_per_m2": 1.02, "asymmetry": 0.0, "isotope": "43Ca", "quadrupole_coupling_size_MHz": 1.01, "highest_NQR_line_MHz": 0.216}, "Zn": {"Vzz_1e21_V_per_m2": 2.14, "asymmetry": 0.11, "isotope": "67Zn", "quadrupole_coupling_size_MHz": 6.33, "highest_NQR_line_MHz": 1.89}, "Bi1": {"Vzz_1e21_V_per_m2": -29.9, "asymmetry": 0.07, "Vzz_axis": "at 73° to its shortest bond (to Zn)", "isotope": "209Bi", "quadrupole_coupling_size_MHz": 305, "highest_NQR_line_MHz": 50.8}, "Bi2": {"Vzz_1e21_V_per_m2": 72.0, "asymmetry": 0.78, "Vzz_axis": "towards a neighbouring Bi", "isotope": "209Bi", "quadrupole_coupling_size_MHz": 735, "highest_NQR_line_MHz": 116}}}, "structure": {"cell": {"a": 16.52, "b": 4.589, "c": 7.226, "beta": 113.34}, "sites": [["Ca", "2a", 0, 0, 0], ["Ca", "4i", 0.1348, 0, 0.6185], ["Zn", "4i", 0.3327, 0, 0.0216], ["Bi", "4i", 0.2114, 0, 0.2251], ["Bi", "4i", 0.4904, 0, 0.7001]], "relaxed_in": "r²SCAN+rVV10", "starting_structure": "a calculated one from the Alexandria database"}, "ground_state": {"method": "r²SCAN+rVV10", "program": "dft", "energy_above_hull_meV_per_atom": 33, "magnetic_order": "none"}, "notes_on_the_results": {"notes": ["By Löwdin's projections, Bi1's p orbital along the axis of Vzz holds 1.44 electrons, and the two across it 1.37 each on average; Bi2's p orbital along the axis of Vzz holds 1.03 electrons, and the two across it 1.42 each on average. These counts move charge from anions to cations, so they compare only between sites with like neighbours, and to about 0.03 electron. In our tests such counts followed large changes of a gradient, but not always those of about 10%.", "At Ca1, Ca2 and Zn, a coarser mesh of k-points may change the gradient by up to a quarter, or by 0.04 × 10²¹ V/m² where it is small."]}, "run_times": {"this_property": ["r²SCAN+rVV10 single point with electric field gradients, 2 runs (9 atoms, 800 eV cutoff): 84 s (972 k-points) and 2.0 min (1,728 k-points) on 16 vCPUs (AMD EPYC).", "r²SCAN+rVV10 single point (9 atoms, 384 k-points): 22 s on 16 vCPUs (AMD EPYC).", "Together these used 61 vCPU-minutes."]}}